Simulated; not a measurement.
{"formula": "Tl4USe5", "space_group": "I4/m", "property": "Bader charges", "method": {"name": "r²SCAN+rVV10, with Bader's analysis of the density", "program": "our DFT code", "known_error": "In our tests on over 100 crystals, our DFT code's and VASP's mean charges of an element differed by 0.01 e in the median, and by about 0.3 e at most, in perchlorates, where our DFT code's match a calculation with all the electrons."}, "notes": ["Sites are numbered by element in the order of the structure's list, and are given only where an element's atoms differ by 0.05 e or more.", "A Bader charge is not an oxidation state: in a salt it's usually smaller, and in an alloy it also counts how the atoms share the space.", "Our own script averages the atoms' charges, and gives any maximum of the density on a bond between two like atoms of a non-metal or metalloid to those atoms.", "The values leave out spin–orbit coupling.", "The remaining notes are on the crystal's structure and ground state.", "Without spin–orbit coupling, a narrow gap in r²SCAN+rVV10 of a compound of Sb, Te, Hg or Tl can be too wide as well as too narrow.", "With spin–orbit coupling a gap in r²SCAN+rVV10 is usually too narrow, so it needn't be nearer the real one than the gap without."], "structure": {"cell": {"a": 9.928, "c": 5.963}, "sites": [["Tl", "8h", 0.1801, 0.4208, 0], ["U", "2a", 0, 0, 0], ["Se", "2b", 0, 0, 0.5], ["Se", "8h", 0.1121, 0.7596, 0]], "relaxed_in": "r²SCAN+rVV10", "starting_structure": "a calculated one from the Open Quantum Materials Database"}, "values": {"mean_charges_e": {"Tl": 0.55, "U": 1.96, "Se": -0.83}, "charges_of_unlike_sites_e": {"Se1": -0.95, "Se2": -0.8}, "mean_basin_volumes_Å3": {"Tl": 29.3, "U": 19.8, "Se": 31.4}}, "ground_state": {"method": "r²SCAN+rVV10", "program": "our DFT code", "energy_above_hull_meV_per_atom": 53, "magnetic_order": "none"}, "notes_on_the_results": {"notes": ["The remaining notes are on the crystal's structure and ground state.", "The crystal's relaxation began in space group I4 with 10 atoms in the primitive cell, and ended within 0.03 Å of the higher symmetry of space group I4/m."]}, "run_times": {"this_property": ["Our DFT code, r²SCAN+rVV10 single point with Bader charges (10 atoms, 160 k-points): 60 s on 4 vCPUs (AMD EPYC)."]}}